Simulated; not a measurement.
{"formula": "BaMgH4", "space_group": "Cmcm", "property": "Seebeck coefficient against doping and temperature", "of": {"carriers": "holes"}, "method": {"name": "Boltzmann equation at a constant relaxation time, on HSE06's bands with spin–orbit coupling, as our own script fitted them to its levels and r²SCAN's", "program": "The DFT code and BoltzTraP2 26.3.1", "known_error": "In our only tests with gaps over 1 eV in r²SCAN, on three oxides and TiCoSb, whose gaps reach 2.2 eV, it fell short of all 14 measured coefficients, typically by a third."}, "notes": ["BoltzTraP2 interpolated the bands from 259 k-points that symmetry leaves distinct, and misses further points near the edges by about 1 meV.", "Each mass is that of one parabolic band with as many holes and the same conductivity or Seebeck coefficient.", "The values without an axis are for grains of all orientations side by side.", "While one sign of carrier conducts, the coefficient depends on how the relaxation time changes with energy, and not on its length. The second set of values has scattering in proportion to the density of states, which in doped crystals missed measurements by more, nearly always falling short, and sometimes had the wrong sign.", "The highest power factor is sought among the dopings of 10¹⁷ to 10²¹ per cm³ that give the coefficient the carriers' own sign, and leave the Fermi level within 0.5 eV of the gap.", "Doping only moves the Fermi level in the static crystal's bands, which is crude at 10²¹ per cm³. Phonon drag and polarons are left out, and whether the crystal can be so doped or so heated isn't calculated.", "The remaining notes are on the crystal's structure and ground state.", "The gap in r²SCAN is typically 20 to 30% too narrow, by our tests."], "caution": "Some of these results are doubtful; see the notes after them.", "values": {"net_doping_per_cm3": [1e+18, 1e+19, 1e+20, 1e+21], "seebeck_coefficient_microvolt_per_K": {"300 K": [418, 226, 77, null], "600 K": [510, 314, 138, 42], "900 K": [566, 370, 185, 64]}, "seebeck_coefficient_with_scattering_by_density_of_states_microvolt_per_K": {"300 K": [368, 180, 45, null], "600 K": [456, 261, 91, 0], "900 K": [507, 311, 128, 6]}, "seebeck_coefficient_by_axis_microvolt_per_K": {"a": {"300 K": [417, 225, 75, null], "600 K": [507, 311, 135, 50], "900 K": [563, 366, 182, 82]}, "b": {"300 K": [419, 227, 78, null], "600 K": [513, 317, 141, 40], "900 K": [570, 373, 188, 60]}, "c": {"300 K": [418, 226, 77, null], "600 K": [509, 314, 138, 38], "900 K": [565, 368, 183, 57]}}, "conductivity_over_relaxation_time_1e18_per_ohm_m_s": {"300 K": [0.05, 0.49, 4.5, null], "600 K": [0.047, 0.46, 4.4, 31], "900 K": [0.044, 0.43, 4.1, 30]}, "conductivity_over_relaxation_time_by_axis_1e18_per_ohm_m_s": {"a": {"300 K": [0.039, 0.38, 3.5, null], "600 K": [0.036, 0.35, 3.3, 22], "900 K": [0.033, 0.33, 3.1, 22]}, "b": {"300 K": [0.054, 0.53, 5.0, null], "600 K": [0.051, 0.51, 4.9, 37], "900 K": [0.049, 0.48, 4.7, 35]}, "c": {"300 K": [0.056, 0.56, 5.2, null], "600 K": [0.053, 0.52, 4.9, 34], "900 K": [0.049, 0.49, 4.6, 32]}}, "fermi_level_below_the_valence_band_top_eV": {"300 K": [-0.06, 0.01, 0.13, null], "600 K": [-0.18, -0.05, 0.11, 0.49], "900 K": [-0.32, -0.14, 0.08, 0.48]}, "conductivity_mass_in_electron_masses": {"300 K": [0.57, 0.57, 0.62, null], "600 K": [0.61, 0.61, 0.65, 0.91], "900 K": [0.65, 0.65, 0.68, 0.94]}, "seebeck_mass_in_electron_masses": {"300 K": [0.56, 0.56, 0.57, null], "600 K": [0.57, 0.57, 0.59, 0.7], "900 K": [0.59, 0.59, 0.6, 0.73]}, "highest_power_factor_over_relaxation_time_1e10_W_per_m_K2_s": {"300 K": 3.0, "600 K": 8.3, "900 K": 15}, "doping_at_that_power_factor_per_cm3": {"300 K": 3e+19, "600 K": 1e+20, "900 K": 2e+20}, "seebeck_coefficient_at_that_power_factor_microvolt_per_K": {"300 K": 136, "600 K": 133, "900 K": 136}, "gap_of_these_bands_eV": 3.27}, "structure": {"cell": {"a": 4.17, "b": 13.681, "c": 5.68}, "sites": [["Ba", "4c", 0, 0.3629, 0.25], ["Mg", "4c", 0, 0.0961, 0.25], ["H", "4a", 0, 0, 0], ["H", "4c", 0, 0.5836, 0.25], ["H", "8f", 0, 0.1891, 0.0083]], "relaxed_in": "r²SCAN", "starting_structure": "a calculated one from the Materials Project"}, "ground_state": {"method": "r²SCAN", "program": "dft", "energy_above_hull_meV_per_atom": 5, "magnetic_order": "none"}, "notes_on_the_results": {"notes": ["The bands are r²SCAN's, corrected by a fit to HSE06's own levels at 60 k-points. Near the edges the fit misses a point that is left out of it by about 2 meV, on average.", "The bands have a gap of 3.27 eV, against a gap of 2.82 eV in r²SCAN with spin–orbit coupling.", "Within 0.3 eV of their top, the valence bands have maxima at the zone-boundary point k = (0, 1, 0) (one valley). Here k is in the reciprocal axes of the conventional cell. Valleys with a barrier of under 15 meV between them count as one.", "A null Seebeck coefficient at one doping is where the Fermi level would lie over 0.5 eV beyond the gap, which wasn't calculated."]}, "run_times": {"this_property": ["r²SCAN+SOC single point with band energies, 6 runs (12 atoms, 72 k-points): from 6 s (bands at 12 k-points) to 19 s (bands at 151 k-points) on 16 vCPUs (AMD EPYC), summing to 59 s.", "Gaussian-process model of a hybrid's correction to the bands, 3 runs: 1 s each on 4 vCPUs (AMD EPYC), summing to 3 s.", "HSE06+SOC single point with band energies, 2 runs (12 atoms, 36 k-points, light settings): 36 s (bands at 20 k-points) and 54 s (bands at 28 k-points) on 16 vCPUs (AMD EPYC).", "BoltzTraP2, band interpolation and Boltzmann transport (12 atoms, 6 bands, 259 irreducible k-points): 6 s on 4 vCPUs (AMD EPYC).", "BoltzTraP2, band interpolation and search for valleys (12 atoms, 6 bands, 259 irreducible k-points): 4 s on 4 vCPUs (AMD EPYC).", "Together these used 41 vCPU-minutes."]}}